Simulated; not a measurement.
{"formula": "CsCdCo2Cl8", "space_group": "P-1", "property": "Bader charges", "method": {"name": "r²SCAN+U+rVV10 (U = 2.3 eV on Co), with Bader's analysis of the density", "program": "our DFT code", "known_error": "In our tests on over 100 crystals, our DFT code's and VASP's mean charges of an element differed by 0.01 e in the median, and by about 0.3 e at most, in perchlorates, where our DFT code's match a calculation with all the electrons."}, "notes": ["A Bader charge is not an oxidation state: in a salt it's usually smaller, and in an alloy it also counts how the atoms share the space.", "Our own script averages the atoms' charges, and gives any maximum of the density on a bond between two like atoms of a non-metal or metalloid to those atoms.", "The remaining notes are on the crystal's structure and ground state.", "In our tests on five chlorides and bromides, the gap in r²SCAN with a U was up to 1.5 eV too narrow.", "r²SCAN+U+rVV10 can choose the wrong magnetic order, or give one to a crystal that really has none."], "caution": "The crystal's structure or ground state is in some doubt; see the notes after the results.", "values": {"mean_charges_e": {"Cs": 0.88, "Cd": 1.25, "Co": 1.3, "Cl": -0.59}, "mean_basin_volumes_Å3": {"Cs": 36.0, "Cd": 15.8, "Co": 12.1, "Cl": 29.7}}, "structure": {"cell": {"a": 6.335, "b": 6.343, "c": 9.671, "alpha": 71.46, "beta": 71.5, "gamma": 60.17}, "sites": [["Cs", "1a", 0, 0, 0], ["Cd", "1h", 0.5, 0.5, 0.5], ["Co", "2i", 0.2421, 0.25, 0.257], ["Cl", "2i", 0.1144, 0.4344, 0.6664], ["Cl", "2i", 0.2135, 0.8912, 0.3317], ["Cl", "2i", 0.3108, 0.3418, 0.012], ["Cl", "2i", 0.4361, 0.7866, 0.6699]], "relaxed_in": "r²SCAN+U+rVV10 (U = 2.3 eV on Co)", "starting_structure": "a calculated one from the Alexandria database"}, "ground_state": {"method": "r²SCAN+U+rVV10", "program": "our DFT code", "energy_above_hull_meV_per_atom": 78, "magnetic_order": "antiferromagnetic", "kind_of_order_is_decided_in_this_method": false}, "notes_on_the_results": {"notes": ["The remaining notes are on the crystal's structure and ground state.", "The crystal's relaxation began in space group R-3 with 12 atoms in the primitive cell, and didn't keep that symmetry.", "The magnetic order is undecided, since the lowest states are too close to rank with confidence."]}, "run_times": {"this_property": ["Our DFT code, r²SCAN+U+rVV10 single point with Bader charges (24 atoms, 160 k-points, spin-polarised): 3.1 min on 16 vCPUs (Intel Xeon)."]}}